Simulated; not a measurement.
{"formula": "ScZrRu2", "space_group": "Fm-3m", "property": "optical response and colour of a metal", "method": {"name": "r²SCAN", "program": "dft", "known_error": "In our tests on 21 metals, its reflectance near 633 nm missed the measured one by 4 percentage points in the median, but by 19 to 28 in copper, TiN and AuAl₂, and in an earlier test by 38 in VN."}, "notes": ["The spectrum is that of independent particles, without local fields or spin–orbit coupling. The free electrons' damping isn't calculated, but taken as 0.1 eV. The transitions between bands are smeared by 0.1 eV, and their lifetimes, which would smooth peaks and dips, are left out.", "A reflectance is a flat surface's at normal incidence, and the colour is that of its mirror reflection in daylight. They and ε are means over polarisations. The film is free-standing and has that mean ε, and the sunlight is AM1.5G. The sphere is far smaller than the wavelength, and a value for a range is a mean over photon energy. The dip is the lowest clear local minimum from 390 to 750 nm, and its place is only rough.", "The lowest plasmon is taken as the first energy at which ε₁ rises through zero with an ε₂ under 2, or under 5 if that zero is sharp. The strongest peak of energy loss can lie far higher. Over 8 eV ε₁ often grazes zero, so the plasmon can be many eV wide, and another zero could have counted. Its energy hasn't been tested against measurement."], "structure": {"cell": {"a": 6.447}, "sites": [["Sc", "4a", 0, 0, 0], ["Zr", "4b", 0.5, 0.5, 0.5], ["Ru", "8c", 0.25, 0.25, 0.25]], "relaxed_in": "r²SCAN", "starting_structure": "a calculated one from the Materials Project"}, "values": {"unscreened_plasma_energy_of_free_electrons_eV": 5.91, "lowest_plasmon_eV": 11.71, "interband_onset_eV": null, "reflectance_percent": {"450 nm": 45, "550 nm": 49, "633 nm": 51, "650 nm": 52}, "permittivity_at_633_nm": {"ε1": 3.7, "ε2": 20}, "dip_in_reflectance": {"wavelength_nm": 440, "reflectance_percent": 45}, "interband_ε2": {"0.5 eV": 34, "0.75 eV": 25, "1 eV": 8.4, "1.25 eV": 8.1, "1.5 eV": 21, "2 eV": 19, "3 eV": 16, "5 eV": 12}, "colour_CIELAB": {"L*": 75, "a*": 1, "b*": 4, "C*": 4}, "sunlight_absorbed_by_an_opaque_piece_percent": 45, "daylight_through_a_10_nm_film_percent": 25, "absorption_of_a_small_sphere_in_water_um2_per_um3": {"400 to 700 nm": 12, "700 to 1350 nm": 6.6}, "mean_interband_ε2_from_800_to_2500_nm": 18}, "ground_state": {"method": "r²SCAN", "program": "dft", "energy_above_hull_meV_per_atom": 0, "magnetic_order": "none"}, "notes_on_the_results": {"notes": ["The mean ε₁ first rises through zero at 1.22 eV, but with an ε₂ of 9.7 that is too damped to count as a plasmon. The lowest zero that is sharp, or has little loss, is the plasmon at 11.71 eV.", "Up to 8 eV, the mean ε₂ of the transitions between bands has local peaks of 40 at 0.6 eV, 25 at 1.6 eV and 25 at 3.8 eV. It is already over 1 at 0.3 eV, the lowest energy that is looked at, so no onset is given. A clear window, in which it stays under 1 just above the plasmon, is looked for only where the plasmon lies under 5 eV.", "Between 0.5 and 5 eV, a small sphere of it in water absorbs with its most prominent peak at 1.18 eV, where its cross-section for each volume is 13 μm² per μm³ and ε is −2.9 + 9.5i. By 5 eV that cross-section has risen further, to 44. The sphere's plasmon needs ε₁ near −3.5 and a small ε₂."]}, "run_times": {"this_property": ["r²SCAN single point with independent-particle optics (4 atoms, 1,024 k-points, 41 empty bands, k·p interpolation between the k-points): 2.3 min on 4 vCPUs (Intel Xeon)."]}}